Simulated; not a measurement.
{"formula": "Zr4IrPt", "space_group": "P4/mcc", "property": "relaxed structure and formation energy", "method": {"name": "r²SCAN", "program": "dft", "known_error": "On alloys and other crystals with few anions or none in our tests, it missed measured formation enthalpies by 0.05 eV per atom and volumes by 1.5% on average. Its competing phases and elements may have used any of our builds. Put on one zero, their energies agreed within 0.13 meV per atom in nine of ten, but about one magnetic run in fifty ended in another state."}, "notes": ["A learned potential took the relaxation's first steps, and DFT finished it. No distortion of lower symmetry was looked for, except any that an order of spins or orbitals brings, so the crystal may be unstable against one.", "The values with spin–orbit coupling rest on a further run, with no atom moved. All the others leave it out.", "The hull is built from a list of measured and predicted phases of these elements, in the same method. Most of those were relaxed by a learned potential and then loosely by DFT, which in a few left the potential's cell as it was.", "In our tests the cohesive energies of 22 transition metals missed by 0.4 eV per atom on average, and a compound carries its elements' errors in proportion.", "The states at the Fermi level are averaged over about 0.1 eV.", "The formation energy is relative to ω-Zr (lower in r²SCAN than its usual form), fcc Ir and fcc Pt.", "Our list of phases has no other structure of this formula, so none was compared."], "values": {"formation_energy_eV_per_atom": -0.775, "energy_above_hull_meV_per_atom": 20, "cohesive_energy_eV_per_atom": 6.7, "band_gap_eV": 0.0, "states_at_fermi_level_per_eV_per_atom": 1.05, "unenhanced_sommerfeld_coefficient_mJ_per_K2_per_mol_of_atoms": 2.46, "density_g_per_cm3": 10.28, "volume_Å3_per_atom": 20.25, "magnetic_order": "none", "formation_energy_with_spin_orbit_eV_per_atom": -0.776, "band_gap_with_spin_orbit_eV": 0.0, "states_at_fermi_level_with_spin_orbit_per_eV_per_atom": 1.11, "dimensions_of_bonding": 3, "is_polar": false, "nearest_neighbours_Å": {"Pt–Pt": 2.8, "Zr–Ir": 2.8}, "neighbours": {"Zr": "2 Ir at 2.80 Å, 2 Pt at 2.87 Å and 11 Zr at 3.06 to 3.58 Å", "Ir": "8 Zr at 2.80 Å and 2 Ir at 2.80 Å", "Pt": "2 Pt at 2.80 Å and 8 Zr at 2.87 Å"}, "lowest_mixture_of_other_formulas": [{"formula": "Zr2Ir", "space_group": "Pnma", "share_of_atoms": 0.5, "formation_energy_eV_per_atom": -0.765, "structure_is_from": "Alexandria"}, {"formula": "Zr2Pt", "space_group": "I4/mcm", "share_of_atoms": 0.5, "formation_energy_eV_per_atom": -0.825, "structure_is_by_analogy": true}], "energy_above_that_mixture_meV_per_atom": 20}, "structure": {"cell": {"a": 6.582, "c": 5.609}, "sites": [["Zr", "8m", 0.1599, 0.3311, 0], ["Ir", "2a", 0, 0, 0.25], ["Pt", "2c", 0.5, 0.5, 0.25]], "relaxed_in": "r²SCAN", "before_relaxation": {"source": "a calculated one from the Alexandria database", "space_group": "P4/mcc", "cell": {"a": 6.623, "c": 5.59}, "sites": [["Zr", "8m", 0.1587, 0.3329, 0], ["Ir", "2a", 0, 0, 0.25], ["Pt", "2c", 0.5, 0.5, 0.25]]}}, "notes_on_the_results": {"notes": ["The relaxed crystal is itself among the listed phases, one from Alexandria.", "No lower state came from starting with parallel or opposed spins."]}, "run_times": {"relaxation_and_ground_state": ["The learned potential PET-MAD, first guess at the structure, which DFT may not use (12 atoms): 15 s on 4 vCPUs (AMD EPYC).", "r²SCAN single point, 15 runs (12 atoms): from 11 s (128 k-points, light settings) to 57 s (128 k-points, spin-polarised, light settings) on 4 vCPUs (AMD EPYC), summing to 6.5 min.", "r²SCAN single point, 3 runs (spin-polarised, light settings): from 17 s (12 atoms, 128 k-points) to 24 s (24 atoms, 64 k-points) on 16 vCPUs (AMD EPYC), summing to 59 s.", "r²SCAN relaxation (12 atoms, 160 k-points, 4 steps): 10 s on 16 vCPUs (AMD EPYC).", "r²SCAN single point with band energies (12 atoms, 180 k-points, bands at 108 k-points): 8 s on 16 vCPUs (Intel Xeon).", "r²SCAN single point with density of states (12 atoms, 5×5×5 k-mesh, 10×10×10 k-mesh for the density of states): 10 s on 16 vCPUs (AMD EPYC).", "r²SCAN+SOC single point with density of states (12 atoms, 5×5×5 k-mesh, 10×10×10 k-mesh for the density of states): 34 s on 16 vCPUs (AMD EPYC).", "Together these used 59 vCPU-minutes."]}}